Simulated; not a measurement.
{"formula": "Au6ZnGa2", "space_group": "C2/m", "property": "electric field gradients and quadrupole couplings", "method": {"name": "r²SCAN", "program": "dft", "known_error": "These runs use's own PAW data, which differ from the ground state's."}, "notes": ["The gradients are for atoms at rest. Vzz is the tensor's principal value of largest size. A coupling is the size of eQVzz/h, for the isotope's tabulated quadrupole moment Q (Stone, IAEA, INDC(NDS)-0833, 2021). A site's number counts its element's sites in the structure's order.", "Spin–orbit coupling is left out, which can move the gradients at and beside Au. In our tests it moved some heavy elements' by next to nothing, and Bi's in Bi₂Se₃ by over half."], "caution": "Some of these results are doubtful; see the notes after them.", "values": {"sites": {"Au1": {"Vzz_1e21_V_per_m2": 7.55, "asymmetry": 0.44, "Vzz_axis": "along its bonds to Au and Ga", "isotope": "197Au", "quadrupole_coupling_size_MHz": 99.9, "highest_NQR_line_MHz": 51.5}, "Au2": {"Vzz_1e21_V_per_m2": 13.2, "asymmetry": 0.13, "Vzz_axis": "at 78° to its shortest bond (to Ga)", "isotope": "197Au", "quadrupole_coupling_size_MHz": 175, "highest_NQR_line_MHz": 87.8}, "Au3": {"Vzz_1e21_V_per_m2": 7.11, "asymmetry": 0.45, "Vzz_axis": "towards a neighbouring Au", "isotope": "197Au", "quadrupole_coupling_size_MHz": 94.0, "highest_NQR_line_MHz": 48.6}, "Zn": {"Vzz_1e21_V_per_m2": 2.79, "asymmetry": 0.61, "isotope": "67Zn", "quadrupole_coupling_size_MHz": 8.22, "highest_NQR_line_MHz": 2.32}, "Ga": {"Vzz_1e21_V_per_m2": 5.34, "asymmetry": 0.33, "isotope": "69Ga", "quadrupole_coupling_size_MHz": 22.1, "highest_NQR_line_MHz": 11.2}}}, "structure": {"cell": {"a": 11.65, "b": 4.609, "c": 7.49, "beta": 127.45}, "sites": [["Au", "4i", 0.1665, 0, 0.8498], ["Au", "4i", 0.2973, 0, 0.3346], ["Au", "4i", 0.4899, 0, 0.178], ["Zn", "2a", 0, 0, 0], ["Ga", "4i", 0.1269, 0, 0.4565]], "relaxed_in": "r²SCAN", "starting_structure": "a calculated one from the Alexandria database"}, "ground_state": {"method": "r²SCAN", "program": "dft", "energy_above_hull_meV_per_atom": 58, "magnetic_order": "none"}, "notes_on_the_results": {"notes": ["At Au1, a coarser mesh of k-points changes the gradient by 6%.", "By Löwdin's projections in the DFT code, Au1's d orbitals hold 9.71 electrons, and dxy + dx²−y² − (dxz + dyz)/2 − dz² is +0.01, with z along the axis of Vzz; Au2's d orbitals hold 9.67 electrons, and dxy + dx²−y² − (dxz + dyz)/2 − dz² is −0.05, with z along the axis of Vzz; Au3's d orbitals hold 9.75 electrons, and dxy + dx²−y² − (dxz + dyz)/2 − dz² is −0.03, with z along the axis of Vzz. These counts move charge from anions to cations, so they compare only between sites with like neighbours, and to about 0.03 electron. A positive imbalance makes Vzz more positive, but uneven p orbitals, which aren't counted, often outweigh it.", "The gradient at Au1, Au2 and Au3 is less sure than the known error says. Those of linear gold(I) were 11 to 38% too small, and those of square-planar gold(III) up to 1.9 mm/s off, most of all where the measured one is near zero.", "At Zn and Ga, a coarser mesh of k-points may change the gradient by up to a quarter, or by 0.04 × 10²¹ V/m² where it is small."]}, "run_times": {"this_property": ["r²SCAN single point with electric field gradients (9 atoms, 2,592 k-points): 2.2 min on 16 vCPUs (Intel Xeon).", "r²SCAN single point with electric field gradients on a coarser k-mesh as a check (9 atoms, 1,176 k-points): 2.6 min on 4 vCPUs (Intel Xeon).", "r²SCAN single point (9 atoms, 576 k-points): 22 s on 16 vCPUs (AMD EPYC).", "Together these used 52 vCPU-minutes."]}}